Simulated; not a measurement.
{"material": "amorphous Al₀.₅Sc₀.₅O₀.₉₁N₀.₃₉ on 4H-SiC", "family": "amorphous insulators on GaN and silicon carbide", "design": {"channel": "4H-SiC", "host": "Al", "guest": "Sc", "share": 0.5, "nitrogen": 0.3}, "what": "one cell of amorphous Al₀.₅Sc₀.₅O₀.₉₁N₀.₃₉", "formula": "Al26Sc26N20O48", "method": "Quenched from the melt with the learned potential PET-MAD, which also gave the vibrations, and relaxed with its cell in r²SCAN (our DFT code). The gap with vibrations is from one snapshot, so its difference from the gap at rest is noisy. A gap is at Γ. It passes over one filled level for every 20 anions, and up to as many empty ones that are spread over fewer than ten atoms. The optical permittivity is from r²SCAN in VASP.", "check_against_measurements": {"summary": "Barriers for holes were compared with 18 photoemission values from three groups, mostly of simple oxides on GaN. A change of insulator within one group's values was 0.63 eV off, against 1.03 eV for predicting no change, but among the metal oxides alone it was hardly better than predicting no change. Barriers for electrons failed the same check (1.6 eV off, no better than no change), and oxynitrides, the interface's own dipole and the other properties are unchecked.", "properties": {"barrier for holes": {"bar": "missed, with an error in a change of 0.63 eV, where 0.5 was allowed and predicting no change gives 1.03", "least_change_taken_as_resolved": "0.65 eV"}}, "failed": {"barrier for electrons": "an error in a change of 1.63 eV, against a bar of 0.50 and 1.60 for predicting no change"}}, "known_limit": "Against 12 measured cases on GaN and SiC, ten of this method's conduction edges were within about 0.8 eV, as often high as low. MgO's was about 3 eV too low, and that of an oxide of Al and Ti 1.5 eV too high. So a change in the barrier for electrons between insulators was no better than predicting none.", "caveats": ["By our own rule, a cell is partly crystallised if its cations' strongest Bragg peak is over half a perfect crystal's. Glassy ones have 0.15 to 0.4 of it, and some lie between.", "The hybrid's gaps of these glasses can miss those of real films by about 2 eV either way. Silica's is 9.9 eV against a measured 8.9 (Afanas'ev and Stesmans, 2000), and MgO's barriers on GaN are 2.3 eV for holes and 0.1 for electrons, against a measured 1.2 and 2.8 (Supardan and colleagues, 2019)."], "quench_ps": 13.8, "partly_crystallised": false, "gap_ev": {"r2scan": 3.416, "hse06": 4.322, "dielectric_dependent_pbe0": 5.088, "dielectric_dependent_pbe0_with_vibrations": 4.899}, "cations": {"Al": {"anions_around": 4.115, "median_bond_angstrom": 1.825}, "Sc": {"anions_around": 5.654, "median_bond_angstrom": 2.131}}, "largest_force_left_ev_angstrom": 0.028, "structure_from_learned_potential": {"lattice_angstrom": [[11.393, 0.0, 0.0], [0.0, 11.393, 0.0], [0.0, 0.0, 11.393]], "sites_fractional": [["O", 0.4328, 0.8345, 0.0457], ["O", 0.8437, 0.7917, 0.2873], ["O", 0.3616, 0.8611, 0.5281], ["O", 0.8043, 0.3478, 0.6247], ["Al", 0.5194, 0.1719, 0.5296], ["O", 0.895, 0.128, 0.6651], ["Al", 0.3343, 0.6086, 0.2531], ["O", 0.3022, 0.761, 0.3025], ["Al", 0.5374, 0.7179, 0.0679], ["N", 0.5052, 0.2165, 0.3743], ["O", 0.7718, 0.0897, 0.3271], ["O", 0.0503, 0.9828, 0.6877], ["Sc", 0.7569, 0.2473, 0.2184], ["N", 0.6843, 0.7825, 0.1051], ["Al", 0.6113, 0.0582, 0.778], ["O", 0.3935, 0.0878, 0.5812], ["Al", 0.6443, 0.5077, 0.1205], ["Al", 0.1827, 0.0776, 0.88], ["Al", 0.3478, 0.0801, 0.7363], ["Al", 0.6901, 0.7688, 0.2673], ["Sc", 0.5428, 0.8638, 0.5424], ["Sc", 0.2447, 0.2739, 0.1061], ["Sc", 0.4603, 0.0445, 0.0004], ["Al", 0.6818, 0.941, 0.0739], ["O", 0.0502, 0.9979, 0.9204], ["Al", 0.313, 0.9978, 0.4814], ["Sc", 0.4301, 0.858, 0.2395], ["O", 0.6965, 0.6041, 0.2724], ["Al", 0.0605, 0.8485, 0.9663], ["O", 0.0903, 0.3951, 0.396], ["O", 0.0727, 0.3128, 0.152], ["Al", 0.4925, 0.2851, 0.0927], ["N", 0.596, 0.5102, 0.7034], ["N", 0.6985, 0.6986, 0.8137], ["Sc", 0.3548, 0.5181, 0.9509], ["O", 0.1738, 0.7811, 0.051], ["Sc", 0.8585, 0.6909, 0.1157], ["Al", 0.6306, 0.5576, 0.864], ["N", 0.8424, 0.2835, 0.0614], ["N", 0.7959, 0.5265, 0.0632], ["O", 0.3197, 0.3999, 0.5879], ["O", 0.2498, 0.2475, 0.314], ["Sc", 0.9393, 0.4285, 0.1489], ["Sc", 0.8679, 0.7287, 0.7336], ["N", 0.5839, 0.8449, 0.3622], ["O", 0.0236, 0.0876, 0.2116], ["O", 0.0663, 0.3297, 0.6416], ["N", 0.8056, 0.0436, 0.0981], ["O", 0.3783, 0.0126, 0.3412], ["O", 0.0219, 0.5982, 0.2109], ["N", 0.3184, 0.9862, 0.874], ["Al", 0.0532, 0.5436, 0.3554], ["Sc", 0.2732, 0.4116, 0.4231], ["O", 0.5622, 0.2847, 0.622], ["O", 0.703, 0.1858, 0.7845], ["O", 0.5606, 0.9955, 0.1627], ["O", 0.1632, 0.025, 0.493], ["O", 0.6281, 0.056, 0.5162], ["N", 0.601, 0.3638, 0.1867], ["Sc", 0.0783, 0.1514, 0.6144], ["Sc", 0.8995, 0.967, 0.2246], ["Al", 0.058, 0.9198, 0.5478], ["Sc", 0.7426, 0.1504, 0.9665], ["N", 0.2126, 0.1646, 0.7427], ["Sc", 0.546, 0.6115, 0.3957], ["Sc", 0.9888, 0.1615, 0.0471], ["Al", 0.1251, 0.6367, 0.093], ["O", 0.2053, 0.5782, 0.3661], ["O", 0.3978, 0.4091, 0.8088], ["N", 0.6453, 0.4566, 0.4429], ["O", 0.2649, 0.5741, 0.115], ["N", 0.7769, 0.7277, 0.5827], ["N", 0.9167, 0.5582, 0.4403], ["O", 0.353, 0.6585, 0.8317], ["Sc", 0.1442, 0.6749, 0.7093], ["O", 0.5683, 0.2103, 0.9816], ["Al", 0.6592, 0.4038, 0.5946], ["Al", 0.8483, 0.2554, 0.7504], ["Al", 0.5394, 0.3747, 0.3393], ["Sc", 0.9513, 0.379, 0.5169], ["O", 0.1587, 0.1855, 0.9864], ["N", 0.4189, 0.4915, 0.344], ["O", 0.8436, 0.8976, 0.8009], ["Al", 0.3781, 0.16, 0.2879], ["Sc", 0.2274, 0.3465, 0.7285], ["N", 0.0789, 0.7631, 0.5455], ["Al", 0.0226, 0.499, 0.8559], ["O", 0.9877, 0.6002, 0.7446], ["Al", 0.6899, 0.8587, 0.8278], ["O", 0.4802, 0.1359, 0.7881], ["O", 0.5264, 0.6856, 0.5644], ["O", 0.9709, 0.1979, 0.4632], ["Al", 0.9399, 0.0205, 0.7917], ["Sc", 0.6041, 0.0357, 0.3349], ["O", 0.174, 0.4762, 0.8361], ["Al", 0.6539, 0.6545, 0.6543], ["O", 0.6729, 0.4053, 0.8899], ["N", 0.5404, 0.5731, 0.001], ["Sc", 0.4084, 0.5437, 0.6802], ["O", 0.9102, 0.3879, 0.844], ["O", 0.3737, 0.374, 0.0466], ["Sc", 0.0641, 0.2316, 0.3137], ["O", 0.4824, 0.6781, 0.2135], ["Sc", 0.9023, 0.7405, 0.4615], ["O", 0.0246, 0.5683, 0.9952], ["Sc", 0.8292, 0.0839, 0.4982], ["O", 0.946, 0.8287, 0.0654], ["Al", 0.8066, 0.4037, 0.9607], ["N", 0.3875, 0.1609, 0.1294], ["Sc", 0.2424, 0.7298, 0.4701], ["Al", 0.784, 0.4964, 0.3649], ["O", 0.276, 0.6287, 0.6038], ["O", 0.9239, 0.9426, 0.4687], ["O", 0.1258, 0.7897, 0.8364], ["Sc", 0.5471, 0.3075, 0.8054], ["O", 0.6081, 0.9204, 0.7049], ["N", 0.8584, 0.3673, 0.2983], ["N", 0.6351, 0.9812, 0.9228], ["O", 0.9039, 0.1533, 0.8749], ["Sc", 0.3016, 0.8077, 0.9174]]}, "structure_after_r2scan": {"lattice_angstrom": [[11.405, -0.105, -0.106], [-0.105, 11.332, 0.016], [-0.106, 0.016, 11.476]], "sites_fractional": [["O", 0.4297, 0.8348, 0.0494], ["O", 0.8513, 0.8002, 0.2803], ["O", 0.3644, 0.8638, 0.5294], ["O", 0.8045, 0.3459, 0.6221], ["Al", 0.5182, 0.1738, 0.5316], ["O", 0.8961, 0.1341, 0.67], ["Al", 0.3368, 0.6119, 0.2553], ["O", 0.3061, 0.7642, 0.3033], ["Al", 0.5356, 0.7202, 0.0712], ["N", 0.5079, 0.2203, 0.3774], ["O", 0.7666, 0.1024, 0.3351], ["O", 0.0396, 0.98, 0.6827], ["Sc", 0.7538, 0.2554, 0.2198], ["N", 0.6843, 0.7835, 0.1045], ["Al", 0.6041, 0.0652, 0.7859], ["O", 0.3904, 0.0945, 0.5861], ["Al", 0.65, 0.5112, 0.1244], ["Al", 0.1798, 0.07, 0.8829], ["Al", 0.3455, 0.0847, 0.7412], ["Al", 0.6972, 0.7706, 0.2652], ["Sc", 0.545, 0.866, 0.5446], ["Sc", 0.2436, 0.2669, 0.1076], ["Sc", 0.4605, 0.0452, 0.006], ["Al", 0.6846, 0.9424, 0.0775], ["O", 0.0486, 0.9795, 0.9111], ["Al", 0.3139, 0.0006, 0.4856], ["Sc", 0.4344, 0.8594, 0.2419], ["O", 0.6994, 0.6063, 0.2713], ["Al", 0.0598, 0.8249, 0.9321], ["O", 0.0913, 0.3986, 0.3964], ["O", 0.0734, 0.3037, 0.1573], ["Al", 0.4934, 0.2846, 0.0952], ["N", 0.5967, 0.5076, 0.7058], ["N", 0.6848, 0.7046, 0.8153], ["Sc", 0.3688, 0.5202, 0.9584], ["O", 0.1576, 0.7665, 0.0367], ["Sc", 0.854, 0.6977, 0.0952], ["Al", 0.627, 0.5612, 0.8674], ["N", 0.8425, 0.2842, 0.0629], ["N", 0.8002, 0.53, 0.0623], ["O", 0.3241, 0.4005, 0.5874], ["O", 0.2529, 0.2486, 0.3192], ["Sc", 0.9472, 0.4269, 0.145], ["Sc", 0.8596, 0.7336, 0.7573], ["N", 0.5926, 0.8444, 0.3643], ["O", 0.0245, 0.0849, 0.2263], ["O", 0.0694, 0.3308, 0.6364], ["N", 0.8155, 0.0366, 0.1051], ["O", 0.3838, 0.0146, 0.3482], ["O", 0.0262, 0.5965, 0.2043], ["N", 0.3203, 0.9866, 0.8757], ["Al", 0.0547, 0.5476, 0.3522], ["Sc", 0.2748, 0.4157, 0.4242], ["O", 0.5654, 0.2858, 0.6223], ["O", 0.7019, 0.1904, 0.7907], ["O", 0.5664, 0.9966, 0.1668], ["O", 0.1638, 0.027, 0.4956], ["O", 0.6252, 0.0569, 0.5185], ["N", 0.6013, 0.3681, 0.1904], ["Sc", 0.0777, 0.1513, 0.6173], ["Sc", 0.8889, 0.986, 0.2635], ["Al", 0.0553, 0.9206, 0.5443], ["Sc", 0.7458, 0.1477, 0.9702], ["N", 0.2082, 0.1648, 0.7495], ["Sc", 0.5512, 0.6165, 0.3974], ["Sc", 0.9849, 0.1523, 0.0587], ["Al", 0.1288, 0.6201, 0.0865], ["O", 0.2078, 0.581, 0.3632], ["O", 0.3964, 0.4133, 0.8117], ["N", 0.6495, 0.4613, 0.4434], ["O", 0.2735, 0.5752, 0.115], ["N", 0.7791, 0.7263, 0.5911], ["N", 0.9206, 0.5602, 0.4377], ["O", 0.3732, 0.658, 0.8361], ["Sc", 0.134, 0.6599, 0.6965], ["O", 0.5726, 0.207, 0.9927], ["Al", 0.6617, 0.4068, 0.594], ["Al", 0.8456, 0.2567, 0.7529], ["Al", 0.5407, 0.3791, 0.3419], ["Sc", 0.9507, 0.3785, 0.5146], ["O", 0.1544, 0.1691, 0.9956], ["N", 0.4211, 0.4956, 0.3457], ["O", 0.8255, 0.9104, 0.7896], ["Al", 0.3792, 0.1625, 0.2932], ["Sc", 0.2305, 0.3492, 0.7239], ["N", 0.078, 0.7637, 0.5343], ["Al", 0.022, 0.4916, 0.8485], ["O", 0.9735, 0.6029, 0.7526], ["Al", 0.6783, 0.8649, 0.8264], ["O", 0.4768, 0.146, 0.7938], ["O", 0.5265, 0.6859, 0.5663], ["O", 0.9679, 0.1987, 0.465], ["Al", 0.9359, 0.0205, 0.7914], ["Sc", 0.6, 0.04, 0.3385], ["O", 0.1677, 0.4936, 0.7994], ["Al", 0.6535, 0.6546, 0.6569], ["O", 0.6692, 0.4101, 0.8968], ["N", 0.5435, 0.5737, 0.0075], ["Sc", 0.408, 0.5512, 0.6843], ["O", 0.9042, 0.3835, 0.842], ["O", 0.3726, 0.3677, 0.0435], ["Sc", 0.0688, 0.2319, 0.3197], ["O", 0.4845, 0.6822, 0.2162], ["Sc", 0.8992, 0.7384, 0.4663], ["O", 0.0483, 0.5177, 0.998], ["Sc", 0.825, 0.0908, 0.5081], ["O", 0.9248, 0.7565, 0.9518], ["Al", 0.8062, 0.4049, 0.961], ["N", 0.3886, 0.1591, 0.1362], ["Sc", 0.2442, 0.7338, 0.4687], ["Al", 0.7865, 0.4993, 0.3626], ["O", 0.275, 0.6299, 0.6009], ["O", 0.9194, 0.9511, 0.4642], ["O", 0.1481, 0.7834, 0.8143], ["Sc", 0.5472, 0.317, 0.8006], ["O", 0.5912, 0.9291, 0.7098], ["N", 0.8605, 0.372, 0.2962], ["N", 0.6316, 0.9836, 0.9277], ["O", 0.9045, 0.1478, 0.8815], ["Sc", 0.3059, 0.8051, 0.911]]}, "run_times": ["r²SCAN and HSE06 on the channel's crystal in our DFT code (8 atoms): 8 s on 16 vCPUs (Intel Xeon).", "melt, quench and vibrations of the glass with PET-MAD, 6 runs (120 atoms): 1,239 to 2,184 s each on 4 vCPUs (AMD EPYC, Intel Xeon).", "r²SCAN relaxation of the glass in our DFT code, 6 runs (120 atoms): 134 to 387 s each on 16 vCPUs (AMD EPYC).", "levels of the glass in our DFT code, once with HSE06 and twice with dielectric-dependent PBE0, 6 runs (120 atoms): 192 to 407 s each on 16 vCPUs (AMD EPYC).", "melt and quench of the insulator on the channel with PET-MAD, 10 runs (289 atoms): 749 to 1,303 s each on 16 vCPUs (AMD EPYC, Intel Xeon).", "r²SCAN relaxation of the stack in our DFT code, 10 runs (385 atoms): 165 to 836 s each on 16 vCPUs (AMD EPYC, Intel Xeon)."]}